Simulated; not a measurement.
{"formula": "Rb3PbF7", "space_group": "Cm", "property": "orbital make-up of the electronic states", "method": {"name": "r²SCAN, with Löwdin's projections of the states", "program": "our DFT code", "known_error": "In our tests on 61 crystals, our DFT code and VASP agreed within 0.05 eV on a centre and 1 point on a share nine times in ten, but another choice of orbitals often changes a share by 10 to 60% of itself, and typically moves a centre by 0.1 eV, or by 0.3 for an early metal's d and 0.7 for a metal's p."}, "notes": ["Our DFT code projects the states on free atoms' orbitals, made orthogonal by Löwdin's method, and our own script averages over energy, so counts and shares are approximate.", "A shell's centre is the mean energy of the middle 80% of its filled states, over all its element's atoms, and its marks are the means around their 10% and 90% points. Its count includes its share of the bonds, so a formally empty shell has one too.", "What a shell has below the lowest energy that is counted, as in the 2s bands of N, O and F, is left out, so its count can be short.", "Energies are from the valence-band top, and states are counted down to −12 eV, or −17 for Rb 4p and Pb 6s. A shell may have gaps between its marks, so its centre is a mean and needn't be a level. Weight in a distant band can pull a mark far out, and the centre too.", "The shares of the highest filled and the lowest empty state are means over any states that are degenerate with them. Those within 0.3 eV can differ, since a flatter band nearby can outweigh that state.", "The rest of the states lies in shells that aren't named, such as most elements' outer s, or in no orbital, as between the atoms. Most metals' empty p shells aren't projected on, so their neighbours' counts and shares take in part of that weight.", "These states are calculated without spin–orbit coupling, which would split Pb 6p and Rb 4p.", "The remaining notes are on the crystal's structure and ground state.", "The gap of a halide in r²SCAN is typically 25 to 35% too narrow, by our tests."], "structure": {"cell": {"a": 9.235, "b": 8.693, "c": 6.968, "beta": 128.7}, "sites": [["Rb", "2a", 0, 0, 0], ["Rb", "4b", 0.0085, 0.2655, 0.5662], ["Pb", "2a", 0.5482, 0, 0.1146], ["F", "2a", 0.3752, 0, 0.2162], ["F", "2a", 0.7024, 0, 0.9857], ["F", "2a", 0.8165, 0, 0.4863], ["F", "4b", 0.1134, 0.27, 0.2582], ["F", "4b", 0.3647, 0.1511, 0.8127]], "relaxed_in": "r²SCAN", "starting_structure": "a calculated one from the Alexandria database"}, "values": {"filled_shells": {"Rb 4p": {"electrons_per_atom": 6.0, "centre_eV": -7.3, "lower_mark_eV": -7.6, "upper_mark_eV": -7.1}, "Pb 6s": {"electrons_per_atom": 0.8, "centre_eV": -6.02, "lower_mark_eV": -6.5, "upper_mark_eV": -6.0}, "Pb 6p": {"electrons_per_atom": 0.7, "centre_eV": -2.94, "lower_mark_eV": -3.3, "upper_mark_eV": -2.5}, "F 2p": {"electrons_per_atom": 5.7, "centre_eV": -1.41, "lower_mark_eV": -3.2, "upper_mark_eV": -0.5}}, "shares_within_0.3_eV_of_the_valence_band_top_percent": {"F 2p": 99, "the rest": 1}, "shares_within_0.3_eV_of_the_conduction_band_bottom_percent": {"F 2p": 40, "Pb 6s": 39, "the rest": 21}, "shares_of_the_highest_filled_state_percent": {"F 2p": 99, "the rest": 1}, "shares_of_the_lowest_empty_state_percent": {"F 2p": 36, "Pb 6s": 34, "the rest": 30}}, "ground_state": {"method": "r²SCAN", "program": "our DFT code", "energy_above_hull_meV_per_atom": 15, "magnetic_order": "none"}, "notes_on_the_results": {"notes": ["The highest energy at which Rb 4p holds most of the states is −7.06 eV, and the next band begins 0.90 eV above that."]}, "run_times": {"this_property": ["Our DFT code, r²SCAN single point with density of states (11 atoms, 5×5×5 k-mesh, 11×11×11 k-mesh for the density of states): 26 s on 16 vCPUs (AMD EPYC)."]}}